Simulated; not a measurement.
{"formula": "Cd2ZnO3", "space_group": "Imm2", "property": "quasiparticle band gap", "method": {"name": "G₀W₀ from HSE06 with the DFT code's correction for the incomplete basis and the self-energy's off-diagonal terms, without phonons or spin–orbit coupling, but for the values that name the coupling", "program": "The DFT code, with the basis correction and the off-diagonal terms from", "known_error": "In our tests on 8 compounds of Zn, G₀W₀ from HSE06 with the basis correction and the self-energy's diagonal alone missed 4 measured band gaps by 0.7 eV on average (by 21% in the median) and by 1.1 at worst, and was always too wide. It lay from 0.38 eV above to 1.57 eV above the 4 measured optical gaps, which excitons can lower, and differed from them by 25% in the median. Spin–orbit coupling was left out of those tests. This record also has the off-diagonal terms, which usually narrow the gaps of Zn's oxides. With them, we have no test against measurement on like compounds."}, "notes": ["For the gap with spin–orbit coupling, each band edge is moved as the coupling moves it in r²SCAN."], "values": {"band_gap_eV": 2.05, "gap_type": "direct", "valence_top_at": "Γ", "conduction_bottom_at": "Γ", "least_direct_gap_eV": 2.05, "numerical_error_eV": 0.28, "quasiparticle_weight_at_valence_top": 0.75, "quasiparticle_weight_at_conduction_bottom": 0.82, "gap_between_the_same_states_in_HSE06_eV": 1.28, "gap_between_the_same_states_with_bare_exchange_eV": 8.7, "band_gap_with_spin_orbit_eV": 2.04, "least_direct_gap_with_spin_orbit_eV": 2.04}, "structure": {"cell": {"a": 3.42, "b": 10.414, "c": 4.924}, "sites": [["Cd", "4d", 0, 0.3369, 0], ["Zn", "2a", 0, 0, 0.0044], ["O", "2b", 0, 0.5, 0.7157], ["O", "4d", 0, 0.1548, 0.7773]], "relaxed_in": "r²SCAN", "starting_structure": "a calculated one from the Alexandria database"}, "ground_state": {"method": "r²SCAN", "program": "dft", "energy_above_hull_meV_per_atom": 77, "band_gap_eV": 0.23, "magnetic_order": "none"}, "notes_on_the_results": {"notes": ["On 144 k-points, with the screening and the empty bands cut off at 100 eV, G₀W₀'s gap is an unconverged 1.32 eV between the two states that form the edges with the basis correction, but before the bands mix. Extrapolating the mesh, from 72 and 144 points, changes that by +0.04 eV. The DFT code's own correction for the incomplete basis, taken from two further runs on that finer mesh, one without it and one with it and with the program's own choice of bands and screening cutoff, changes it by +0.70 eV. The self-energy's off-diagonal terms, which let the bands mix, are from one more run on that mesh, and change the gap by −0.01 eV. The numerical error is about ±0.28 eV, mostly from the basis. The basis's share of that error isn't measured for this crystal, but is taken as 40% of the correction, and at least 0.25 eV. That of the mixing isn't estimated, and is left out.", "Where HSE06 mixes Zn's filled 3d levels into the valence top, the off-diagonal terms can undo part of that and raise the top, though no second code has checked by how much.", "The weights Z, the gaps between the same states and any remark on the bands' order are for the states before they mix.", "The compact d levels of Cd and Zn converge very slowly with the basis in GW, so where they form a band edge, the gap rests on the DFT code's correction for that basis, and may be off by a few tenths of an eV. Its accuracy isn't established for Cd and Zn, where the error may be larger.", "Spin–orbit coupling changes r²SCAN's gap by under 0.02 eV.", "With the coupling, r²SCAN's least direct gap is 0.21 eV. Its bands are taken not to be inverted, since the states on the gap's two sides don't exchange their weights on the elements.", "The quasiparticle equation is linearised, but for the off-diagonal terms' effect, which is the difference between its roots with and without them. The weights Z are from the runs without the basis correction.", "The DFT code gives the quasiparticle levels and their correction for the basis, and our own scripts extrapolate them in k-points and interpolate them onto a denser mesh of k-points."]}, "run_times": {"this_property": ["G₀W₀@HSE06 quasiparticle energies with their ground state (6 atoms, 72 k-points, 234 bands, 100 eV screening cutoff): 60 s on 4 vCPUs (AMD EPYC).", "G₀W₀@HSE06 quasiparticle energies with their ground state (6 atoms, 144 k-points, 234 bands, 100 eV screening cutoff): 29 s on 16 vCPUs (AMD EPYC).", "r²SCAN single point with band energies, 2 runs (6 atoms): 8 s (160 k-points, bands at 7 k-points) and 12 s (243 k-points, bands at 33 k-points) on 4 vCPUs.", "G₀W₀@HSE06 quasiparticle energies without the basis correction, with their ground state (6 atoms, 144 k-points, 234 bands, 100 eV screening cutoff): 9.2 min on 4 vCPUs (Intel Xeon).", "G₀W₀@HSE06 quasiparticle energies with the basis correction, with their ground state (6 atoms, 144 k-points, 165 bands, 100 eV screening cutoff): 6.7 min on 4 vCPUs (Intel Xeon).", "G₀W₀@HSE06 quasiparticle energies with the basis correction and off-diagonal terms, with their ground state (6 atoms, 144 k-points, 165 bands, 100 eV screening cutoff): 3.1 min on 4 vCPUs (Intel Xeon).", "r²SCAN+SOC single point with band energies (6 atoms, 160 k-points, with a search for the band edges over many further k-points): 11 s on 16 vCPUs (AMD EPYC).", "r²SCAN+SOC single point with band energies (6 atoms, 160 k-points, bands at 7 k-points): 16 s on 4 vCPUs (AMD EPYC).", "Together these used 93 vCPU-minutes."]}}